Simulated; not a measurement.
{"formula": "Mn2Co", "space_group": "Pnma", "property": "a calculation that gave no result", "of": {"calculation": "magnetocrystalline anisotropy", "settings": {"functional": "r2SCAN", "self-consistent": false}}, "method": {"name": "magnetocrystalline anisotropy, for the crystal as relaxed in r²SCAN", "program": "dft"}, "notes": ["The remaining notes are on the crystal's structure and ground state.", "r²SCAN puts the magnetic metals Cr, Fe and Co too low in energy beside many of their compounds, so one that has been made can seem unstable, most of all where that element is among its competing phases.", "r²SCAN can give a metal moments that are too large, or that the real one lacks, and can choose the wrong order.", "r²SCAN's large moments on Mn made several metals' volumes over 5% too large in our tests."], "caution": "The crystal's structure or ground state is in some doubt; see the notes after the results.", "structure": {"cell": {"a": 5.076, "b": 4.133, "c": 7.263}, "sites": [["Mn", "4c", 0.014, 0.25, 0.2478], ["Mn", "4c", 0.1848, 0.25, 0.5808], ["Co", "4c", 0.172, 0.25, 0.9205]], "relaxed_in": "r²SCAN", "starting_structure": "a calculated one from the Alexandria database"}, "ground_state": {"method": "r²SCAN", "program": "dft", "energy_above_hull_meV_per_atom": 152, "magnetic_order": "antiferromagnetic"}, "notes_on_the_results": {"notes": ["The anisotropy is not settled, since the spins' response to spin–orbit coupling comes out unstable. An unstable response may be the method's fault, or the calculated collinear order may be no minimum.", "The remaining notes are on the crystal's structure and ground state.", "The crystal's relaxation moved far from the starting structure.", "The crystal lies 152 meV per atom above another structure of this formula, one from our own calculations in space group I4/mmm."]}, "run_times": {"this_calculation": ["r²SCAN single point with force-theorem magnetic anisotropy, stopped by an error, 3 runs (12 atoms, 320 k-points, spin-polarised): 61 s to 5.1 min each on 16 vCPUs, summing to 7.7 min."]}}